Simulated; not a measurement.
{"material": "3 layers of WS₂, stacked as AbA BcB CaC", "series": ["3 layers of WS₂: the stacking changes", "WS₂ in rhombohedral (ABC) stacking: the number of layers changes"], "method": "Plane-wave PAW DFT in VASP, with static nuclei and a dipole correction, for a free-standing stack. It's relaxed in r²SCAN+rVV10 at 380 eV and 12×12 k-points, and again in each of rev-vdW-DF2, optB86b-vdW and LDA, on that method's own lattice. The lattice is the lone layer's. HSE06-D3(BJ) gives single points on the r²SCAN+rVV10 structures, at 350 eV and 9×9 k-points. Levels are generalised Kohn–Sham ones, on the mesh and the lines of symmetry, or for HSE06 on its mesh and at the main method's edges and valleys. Spin–orbit coupling is left out unless it's named, and starts with spin were tried in r²SCAN+rVV10. Each layer's type of structure is assumed, and it may never have been made in that form. The stacking is chosen, and keeps its threefold symmetry. It needn't be the lowest. The FFT grids are set by hand, so that compared runs share them, and VASP warns wherever one is under its accurate size.", "definitions": "A stacking's letters are its planes' sites from the bottom, with capitals for the anions and a space between layers. Two layers are parallel if the sites run the same way from the first plane of each to its second. The binding energy is against the layers alone on the same lattice, per area of one interface, and a spacing is between the facing planes of atoms. The potential's step is the electrostatic potential in the vacuum above less that below, and so is positive where the dipole points up. An electron's vacuum level is that much higher below than above. The polarisation is the dipole per area, which is ε₀ times the step. The moved electrons are those that cross the middle of a gap as the layers are put together.", "known_errors": ["Against measurements, r²SCAN+rVV10's mean absolute error, as a share of their mean, is 16% for the steps of BN's and four dichalcogenides' parallel stacks of 2 to 6 layers (chiefly Wang et al., arXiv:2108.07659, and Cao et al., arXiv:2407.20303; 14 values, mostly too low; 18% in changes between like cases, with 13 of 16 the right way; mark met); 0.3% for hexagonal layers' lattice constants, against their bulk crystals' (11 values, mostly too high; 2.2% in changes between like cases, with 53 of 53 the right way; mark met); 1.6% for the distances between layers' middles, against their bulk crystals' (13 values, mostly too high; 3.4% in changes between like cases, with 67 of 67 the right way; mark met). The marks are our own, and were set beforehand.", "r²SCAN+rVV10's steps are 10% off measured ones in bilayers and 20% in thicker stacks, for BN and dichalcogenides. It puts MoS₂'s above those of WS₂, MoSe₂ and WSe₂, where the one study of all four puts it lowest.", "The LDA has no long-range dispersion. Its binding energies in an early sample of bilayers differ from r²SCAN+rVV10's by 34% (144 cases, mostly below, and 50% at worst).", "Band edges and gaps weren't checked against measurements. These methods' gaps, HSE06's included, are usually under a free layer's quasiparticle gap."], "layers": [{"layer": "WS₂", "structure": "trigonal prismatic (H)", "r²SCAN+rVV10": {"own_lattice_constant_A": 3.173, "strain_percent": 0.0, "size_of_its_own_step_V": 0.0}}], "each_layer_against_the_one_below": ["parallel", "parallel"], "lattice_constant_A": {"r²SCAN+rVV10": 3.173, "rev-vdW-DF2": 3.17, "optB86b-vdW": 3.168, "LDA": 3.131}, "binding_energy_meV_per_A2": {"r²SCAN+rVV10": 22.02, "LDA": 12.13}, "spacings_from_the_bottom_A": {"r²SCAN+rVV10": [3.13, 3.13], "rev-vdW-DF2": [3.051, 3.051], "optB86b-vdW": [3.07, 3.07], "LDA": [2.937, 2.937]}, "potential's_step_mV": {"r²SCAN+rVV10": -107.9, "rev-vdW-DF2": -122.2, "optB86b-vdW": -114.3, "LDA": -159.1, "HSE06-D3(BJ)": -97.0}, "methods_agree_on_its_sign": "yes", "polarisation_pC_per_m": {"r²SCAN+rVV10": -0.955, "rev-vdW-DF2": -1.082, "optB86b-vdW": -1.012, "LDA": -1.409, "HSE06-D3(BJ)": -0.859}, "rise_of_the_mean_potential_at_the_atoms_from_each_layer_to_the_next_mV": {"r²SCAN+rVV10": [-46.8, -60.5], "rev-vdW-DF2": [-52.4, -68.8], "rev-vdW-DF2 with spin–orbit coupling": [-51.9, -68.4], "optB86b-vdW": [-49.4, -63.9], "LDA": [-66.6, -90.9], "HSE06": [-42.4, -54.0]}, "electrons_moved_up_across_each_gap_1e12_per_cm2": {"r²SCAN+rVV10": [1.61, 1.71]}, "gap_eV": {"r²SCAN+rVV10": 1.352, "rev-vdW-DF2": 1.209, "rev-vdW-DF2 with spin–orbit coupling": 1.073, "optB86b-vdW": 1.241, "LDA": 1.098, "HSE06": 1.749}, "valence_and_conduction_edges_against_the_vacuum_above_eV": {"r²SCAN+rVV10": [-5.448, -4.096], "rev-vdW-DF2": [-5.485, -4.275], "rev-vdW-DF2 with spin–orbit coupling": [-5.478, -4.405], "optB86b-vdW": [-5.452, -4.211], "LDA": [-5.424, -4.326], "HSE06": [-5.649, -3.9]}, "their_places": {"r²SCAN+rVV10": ["Γ, with 16%, 57% and 27% on the layers from the bottom", "K, with 100%, 0% and 0% on the layers from the bottom"], "rev-vdW-DF2 with spin–orbit coupling": ["Γ, with 15%, 57% and 27% on the layers from the bottom", "0.53 of the way from Γ to K, with 43%, 43% and 14% on the layers from the bottom"], "HSE06": ["Γ, with 17%, 57% and 26% on the layers from the bottom", "K, with 100%, 0% and 0% on the layers from the bottom"]}, "r²SCAN+rVV10_structure": {"cell_A": [[2.7482, -1.5867, 0.0], [2.7482, 1.5867, 0.0], [0.0, 0.0, 30.0]], "fractional_positions": {"S": "0.0000 0.0000 0.2392; 0.0000 0.0000 0.3435; 0.3333 0.3333 0.4478; 0.3333 0.3333 0.5522; 0.6667 0.6667 0.6565; 0.6667 0.6667 0.7608", "W": "0.3333 0.3333 0.2914; 0.6667 0.6667 0.5000; 0.0000 0.0000 0.7086"}}, "run_times": ["r²SCAN+rVV10 relaxation in VASP, 3 runs (3 atoms): 62 to 94 s each on 8 vCPUs (AMD EPYC).", "r²SCAN+rVV10 relaxation in VASP (9 atoms): 337 s on 16 vCPUs (AMD EPYC).", "r²SCAN+rVV10 single point and bands in VASP (9 atoms): 315 s on 16 vCPUs (AMD EPYC).", "rev-vdW-DF2 relaxation in VASP, 3 runs (3 to 9 atoms): 38 to 210 s each on 8 vCPUs (AMD EPYC).", "rev-vdW-DF2 single point and bands in VASP (9 atoms): 85 s on 16 vCPUs (AMD EPYC).", "rev-vdW-DF2 single point and bands with spin–orbit coupling in VASP (9 atoms): 497 s on 32 vCPUs (AMD EPYC).", "optB86b-vdW relaxation in VASP, 3 runs (3 to 9 atoms): 39 to 265 s each on 8 vCPUs (AMD EPYC).", "optB86b-vdW single point and bands in VASP (9 atoms): 95 s on 16 vCPUs (AMD EPYC).", "LDA relaxation in VASP, 3 runs (3 to 9 atoms): 26 to 153 s each on 8 vCPUs (AMD EPYC, Intel Xeon).", "LDA single point and bands in VASP (9 atoms): 82 s on 16 vCPUs (AMD EPYC).", "r²SCAN+rVV10 single points with spin in VASP (9 atoms): 427 s on 16 vCPUs (AMD EPYC).", "r²SCAN+rVV10 single points of the layers, together and alone, in VASP (9 atoms): 703 s on 16 vCPUs (AMD EPYC).", "HSE06-D3(BJ) single point in VASP (9 atoms): 2,890 s on 32 vCPUs (Intel Xeon)."]}